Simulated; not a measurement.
{"formula": "KAgSiAs2", "space_group": "Cmme", "property": "refractive index and optical absorption", "method": {"name": "r²SCAN+rVV10 by independent particles, moved to HSE06's gap, without excitons, local fields, phonons or spin–orbit coupling", "program": "dft", "known_error": "In our tests on 54 crystals with direct gaps over 1.2 eV, it missed the refractive index measured below the gap by 3% on average, while Abbe numbers were about a quarter too high, and absorption near the edge was often only half the measured."}, "notes": ["The onsets share the error of HSE06's gap. In our tests on 80 compounds of Cu or Ag, HSE06 missed the measured gap by 0.35 eV on average, and was usually too narrow."], "caution": "The crystal's structure or ground state is in some doubt; see the notes after the results.", "structure": {"cell": {"a": 6.025, "b": 13.253, "c": 6.741}, "sites": [["K", "4g", 0, 0.25, 0.2674], ["Ag", "4c", 0, 0, 0], ["Si", "4b", 0.25, 0, 0.5], ["As", "8m", 0, 0.0998, 0.6877]], "relaxed_in": "r²SCAN+rVV10", "starting_structure": "a calculated one from the Alexandria database"}, "values": {"refractive_index_at_long_wavelengths": 2.89, "electronic_permittivity": 8.38, "refractive_index_at_589_nm": 3.01, "refractive_index_at_589_nm_by_polarisation": {"along a": 2.92, "along b": 2.76, "along c": 3.45}, "birefringence_at_long_wavelengths": 0.708, "birefringence_at_589_nm": 0.682, "abbe_number": null, "onset_of_direct_absorption_at_1_per_μm_eV": 1.19, "onset_above_band_gap_eV": 0.26, "onset_of_direct_absorption_at_10_per_μm_eV": 1.99, "direct_absorption_at_589_nm_per_μm": 19, "efficiency_of_an_ideal_solar_cell_0.5_μm_thick_by_direct_absorption_percent": 23.5}, "ground_state": {"method": "r²SCAN+rVV10", "program": "dft", "energy_above_hull_meV_per_atom": 75, "magnetic_order": "none"}, "notes_on_the_results": {"notes": ["Every transition is moved up by 0.33 eV, which makes the least direct gap 1.18 eV, as in HSE06. The band gap in HSE06 is 0.93 eV, and without phonons nothing is absorbed between the two.", "The transition across r²SCAN+rVV10's least direct gap, at Γ, is allowed: its Kane energy 2|p|²/m is 2.70 eV, as a mean over polarisations (8.1 along a, 0.00 along b and 0.00 along c).", "Some polarisation reaches 1 per μm at 1.18 eV, and at 2.00 eV all of them do, a spread of 0.81 eV. By axis, it is first reached at 1.18 eV along a, 2.00 eV along b and 1.57 eV along c.", "Up to 8 eV, the mean ε₂, smoothed by 0.1 eV, has peaks of 2.6 at 1.4 eV, 4.3 at 2.1 eV and 13 at 4.6 eV.", "Light of 589 nm lies above the direct gap, so the index there is the real part of a complex one, which we haven't tested and which can change fast with the wavelength. The mean index doesn't rise from 656 nm to 486, where it is 3.18 and 2.90, so it has no Abbe number.", "Sunlight (AM1.5G) offers 51.8 mA/cm² above the band gap of 0.93 eV, of which a film 500 nm thick on a mirror, with no reflection at its front, absorbs 40.2 by direct transitions. With only the radiative loss of a perfect absorber with that gap, a film's efficiency would be 23.5%.", "The remaining notes are on the crystal's structure and ground state.", "At its size, the gap in r²SCAN+rVV10 is typically 20 to 40% too narrow, by our tests, and can be under half the real one."]}, "run_times": {"this_property": ["HSE06 single point with band energies (10 atoms, 48 k-points, bands at 3 k-points): 27 s on 16 vCPUs (Intel Xeon).", "r²SCAN+rVV10 single point with independent-particle optics (10 atoms, 144 k-points, 36-point k-mesh for the optics, 111 bands, k·p interpolation between the k-points): 67 s on 4 vCPUs (Intel Xeon).", "r²SCAN+rVV10 single point with independent-particle optics (10 atoms, 144 k-points, 1 k-point for the optics, 16 empty bands): 47 s on 4 vCPUs (Intel Xeon).", "Together these used 15 vCPU-minutes."]}}